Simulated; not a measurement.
{"formula": "Sc3IrGa3Sn2", "space_group": "P-62m", "property": "plasma frequency and Fermi velocity", "method": {"name": "r²SCAN", "program": "The DFT code and BoltzTraP2 26.3.1", "known_error": "In our tests on 28 metals, its plasma frequencies missed the measured ones by 13% in the median and were mostly too high, most of all in the magnets Fe and FeSn, at 1.7 and 2.6 times the measured."}, "notes": ["BoltzTraP2 interpolated the bands from 126 irreducible k-points. The sums over the Fermi surface are at 300 K, without spin–orbit coupling. The plasma frequency is Drude's, unscreened. All electrons are taken to have one mean free path λ, which isn't calculated. Correlations that make electrons heavier are left out."], "structure": {"cell": {"a": 7.01, "c": 4.134}, "sites": [["Sc", "3f", 0.3863, 0, 0], ["Ir", "1a", 0, 0, 0], ["Ga", "3g", 0.772, 0, 0.5], ["Sn", "2d", "1/3", "2/3", 0.5]], "relaxed_in": "r²SCAN", "starting_structure": "a calculated one from the Alexandria database"}, "values": {"plasma_frequency_eV": 2.93, "rms_fermi_velocity_1e5_m_per_s": 4.92, "resistivity_times_mean_free_path_1e-16_ohm_m2": 29.0, "lowest_plasma_frequency_eV": 2.86, "highest_plasma_frequency_eV": 3.07, "resistivity_times_mean_free_path_along_best_axis_1e-16_ohm_m2": 23.0, "resistivity_times_mean_free_path_along_worst_axis_1e-16_ohm_m2": 33.4}, "ground_state": {"method": "r²SCAN", "program": "dft", "energy_above_hull_meV_per_atom": 28, "magnetic_order": "none"}, "notes_on_the_results": {"notes": ["The plasma frequency is 2.86 eV in the ab plane and 3.07 along c, with a root mean square of 2.93. On their own k-mesh, these sums have 0.27 states per eV and atom at the Fermi level.", "The resistivity times λ is 33.4 × 10⁻¹⁶ Ω m² in the ab plane and 23.0 along c, with a harmonic mean of 29.0."]}, "run_times": {"this_property": ["r²SCAN single point with band energies (9 atoms, 360 k-points, bands at 48 k-points): 22 s on 4 vCPUs (AMD EPYC).", "r²SCAN single point with band energies, 2 runs (9 atoms, 360 k-points): 11 s (bands at 126 k-points) and 24 s (bands at 320 k-points) on 16 vCPUs (AMD EPYC).", "BoltzTraP2, band interpolation and Boltzmann transport, 2 runs (9 atoms, 6 bands): 5 s (48 irreducible k-points) and 5 s (126 irreducible k-points) on 4 vCPUs (AMD EPYC).", "Together these used 11 vCPU-minutes."]}}